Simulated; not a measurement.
{"formula": "MnNi7", "space_group": "Fm-3m", "property": "magnetocrystalline anisotropy and orbital moments", "method": {"name": "r²SCAN with spin–orbit coupling, by second variation with a local stand-in for r²SCAN's exchange–correlation kernel in the spins' response", "program": "dft", "known_error": "We haven't tested its orbital moments against measurements."}, "notes": ["Orbital moments are means over a site's atoms, within atomic spheres, in second variation, and positive where parallel to the atom's spin.", "The finest k-mesh has 432 points, with 59 empty bands and a smearing of 0.1 eV.", "An element's sites are numbered as they come in the structure.", "The remaining notes are on the crystal's structure and ground state.", "r²SCAN can give a metal moments that are too large, or that the real one lacks, and can choose the wrong order."], "structure": {"cell": {"a": 7.025}, "sites": [["Mn", "4a", 0, 0, 0], ["Ni", "4b", 0.5, 0.5, 0.5], ["Ni", "24d", 0, 0.25, 0.25]], "relaxed_in": "r²SCAN", "starting_structure": "a calculated one from the Alexandria database"}, "values": {"anisotropy_constant_MJ_per_m3": null, "spin_magnetisation_T": 1.14, "orbital_moments_μB": {"spins along a": {"Mn": 0.009, "Ni1": 0.062, "Ni2": 0.04}}}, "ground_state": {"method": "r²SCAN", "program": "dft", "energy_above_hull_meV_per_atom": 17, "magnetic_order": "ferromagnetic"}, "notes_on_the_results": {"notes": ["Spin–orbit coupling is added to the collinear state by second variation. In r²SCAN the spin moments within atomic spheres are Mn 3.50, Ni1 0.89, Ni2 0.75 μB.", "The crystal and its order are cubic, so to second order in the coupling no direction is favoured. The fourth-order constant that is left isn't calculated. In a metal it is usually some hundredths of a MJ/m³, but can be much more where an atom has a large orbital moment."]}, "run_times": {"this_property": ["r²SCAN single point with force-theorem magnetic anisotropy (8 atoms, 432 k-points, spin-polarised): 33 s on 4 vCPUs (AMD EPYC)."]}}